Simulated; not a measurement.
{"formula": "V6NiAu", "space_group": "Pm-3", "property": "relaxed structure and formation energy", "method": {"name": "r²SCAN", "program": "our DFT code", "known_error": "On magnetic metals in our tests, it missed measured formation enthalpies by 0.08 eV per atom and volumes by 2% on average. Its competing phases and elements may have used any of our builds. Put on one zero, their energies agreed within 0.13 meV per atom in nine of ten, but about one magnetic run in fifty ended in another state."}, "notes": ["A learned potential took the relaxation's first steps, and DFT finished it. No distortion of lower symmetry was looked for, except any that an order of spins or orbitals brings, so the crystal may be unstable against one.", "The values with spin–orbit coupling rest on a further run, with no atom moved and the spins started along c. All the others leave it out. In our tests on six compounds, our DFT code and VASP differed by 0.01 eV per atom on average in the coupling's effect on the formation energy.", "The hull is built from a list of measured and predicted phases of these elements, in the same method. Most of those were relaxed by a learned potential and then loosely by DFT, which in a few left the potential's cell as it was.", "In our tests the cohesive energies of 22 transition metals missed by 0.4 eV per atom on average, and a compound carries its elements' errors in proportion.", "The states at the Fermi level are averaged over about 0.1 eV.", "The formation energy is relative to bcc V, ferromagnetic fcc Ni and fcc Au.", "Our list of phases has no other structure of this formula, so none was compared.", "r²SCAN can give a metal moments that are too large, or that the real one lacks, and can choose the wrong order."], "structure": {"cell": {"a": 4.769}, "sites": [["V", "6f", 0.242, 0, 0.5], ["Ni", "1a", 0, 0, 0], ["Au", "1b", 0.5, 0.5, 0.5]], "relaxed_in": "r²SCAN", "before_relaxation": {"source": "a calculated one from the Open Quantum Materials Database", "space_group": "Pm-3", "cell": {"a": 4.754}, "sites": [["V", "6f", 0.2378, 0, 0.5], ["Ni", "1a", 0, 0, 0], ["Au", "1b", 0.5, 0.5, 0.5]]}}, "values": {"formation_energy_eV_per_atom": -0.113, "energy_above_hull_meV_per_atom": 32, "cohesive_energy_eV_per_atom": 4.63, "band_gap_eV": 0.0, "states_at_fermi_level_per_eV_per_atom": 0.98, "unenhanced_sommerfeld_coefficient_mJ_per_K2_per_mol_of_atoms": 2.32, "density_g_per_cm3": 8.6, "volume_Å3_per_atom": 13.55, "magnetic_order": "antiferromagnetic", "kind_of_order_is_decided_in_this_method": true, "net_moment_μB_per_formula_unit": 0.0, "formation_energy_with_spin_orbit_eV_per_atom": -0.134, "band_gap_with_spin_orbit_eV": 0.0, "states_at_fermi_level_with_spin_orbit_per_eV_per_atom": 0.99, "dimensions_of_bonding": 3, "is_polar": false, "nearest_neighbours_Å": {"V–V": 2.31, "V–Ni": 2.65, "V–Au": 2.68}, "neighbours": {"V": "10 V (1 at 2.31, 1 at 2.46 and 8 at 2.92 Å), 2 Ni at 2.65 Å and 2 Au at 2.68 Å", "Ni": "12 V at 2.65 Å [distorted icosahedron]", "Au": "12 V at 2.68 Å [icosahedron]"}, "lowest_mixture_of_other_formulas": [{"formula": "V3Au", "space_group": "Pm-3n", "share_of_atoms": 0.5, "formation_energy_eV_per_atom": -0.121, "structure_is_from": "the Materials Project"}, {"formula": "V3Ni", "space_group": "Pm-3n", "share_of_atoms": 0.5, "formation_energy_eV_per_atom": -0.17, "structure_is_from": "the Materials Project"}], "energy_above_that_mixture_meV_per_atom": 32}, "run_times": {"relaxation_and_ground_state": ["The learned potential PET-OMat, first guess at the structure, which DFT may not use (8 atoms): 12 s on 4 vCPUs (AMD EPYC).", "Our DFT code, r²SCAN single point, 13 runs (8 atoms): from 7 s (5×5×5 k-mesh, spin-polarised) to 2.6 min (432 k-points, spin-polarised, light settings) on 4 vCPUs (AMD EPYC), summing to 8.3 min.", "Our DFT code, r²SCAN single point, 7 runs (spin-polarised): from 15 s (8 atoms, 432 k-points, light settings) to 29 s (16 atoms, 216 k-points, light settings) on 16 vCPUs (AMD EPYC), summing to 2.6 min.", "Our DFT code, r²SCAN relaxation, 2 runs (8 atoms, 432 k-points, spin-polarised): 11 s (5 steps) and 24 s (6 steps) on 16 vCPUs (AMD EPYC).", "Our DFT code, r²SCAN single point with band energies (8 atoms, 864 k-points, bands at 342 k-points, spin-polarised): 37 s on 16 vCPUs (AMD EPYC).", "Our DFT code, r²SCAN single point with density of states (8 atoms, 6×6×6 k-mesh, 12×12×12 k-mesh for the density of states, spin-polarised): 20 s on 16 vCPUs (AMD EPYC).", "Our DFT code, r²SCAN+SOC single point with density of states (8 atoms, 6×6×6 k-mesh, 12×12×12 k-mesh for the density of states): 4.0 min on 16 vCPUs (AMD EPYC).", "Together these used 2.7 vCPU-hours."]}}